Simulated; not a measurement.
{"formula": "Pd4CuIn3", "space_group": "P4/mmm", "property": "electric field gradients and quadrupole couplings", "method": {"name": "r²SCAN", "program": "our DFT code", "known_error": "In our tests on 74 crystals, 83 quadrupole couplings of various elements lay typically 10% from the measured ones, and within 25% four times in five, though small ones can be far off."}, "notes": ["The gradients are for atoms at rest. Vzz is the tensor's principal value of largest size. A coupling is the size of eQVzz/h, for the isotope's tabulated quadrupole moment Q (Stone, IAEA, INDC(NDS)-0833, 2021). A site's number counts its element's sites in the structure's order.", "Spin–orbit coupling is left out, which can move the gradients at and beside In. In our tests it moved some heavy elements' by next to nothing, and Bi's in Bi₂Se₃ by over half."], "caution": "Some of these results are doubtful; see the notes after them.", "values": {"sites": {"Pd1": {"Vzz_1e21_V_per_m2": -0.81, "asymmetry": 0.0, "isotope": "105Pd", "quadrupole_coupling_size_MHz": 12.9, "highest_NQR_line_MHz": 3.86}, "Pd2": {"Vzz_1e21_V_per_m2": 0.32, "asymmetry": 0.0, "isotope": "105Pd", "quadrupole_coupling_size_MHz": 5.04, "highest_NQR_line_MHz": 1.51}, "Cu": {"Vzz_1e21_V_per_m2": 0.92, "asymmetry": 0.0, "Vzz_axis": "along c (towards a neighbouring In)", "isotope": "63Cu", "quadrupole_coupling_size_MHz": 4.89, "highest_NQR_line_MHz": 2.45}, "In1": {"Vzz_1e21_V_per_m2": -1.69, "asymmetry": 0.0, "isotope": "115In", "quadrupole_coupling_size_MHz": 31.6, "highest_NQR_line_MHz": 5.26}, "In2": {"Vzz_1e21_V_per_m2": null}}}, "structure": {"cell": {"a": 3.227, "c": 12.555}, "sites": [["Pd", "2g", 0, 0, 0.1107], ["Pd", "2g", 0, 0, 0.3657], ["Cu", "1c", 0.5, 0.5, 0], ["In", "1d", 0.5, 0.5, 0.5], ["In", "2h", 0.5, 0.5, 0.2338]], "relaxed_in": "r²SCAN", "starting_structure": "a calculated one from the Alexandria database"}, "ground_state": {"method": "r²SCAN", "program": "our DFT code", "energy_above_hull_meV_per_atom": 38, "magnetic_order": "none"}, "notes_on_the_results": {"notes": ["In 10²¹ V/m², Vzz comes out as −0.14 (asymmetry 0.00) at In2. That isn't given as a value, since it changes much with the k-points.", "By Löwdin's projections, Cu's d orbitals hold 9.79 electrons, and dxy + dx²−y² − (dxz + dyz)/2 − dz² is +0.02, with z along the axis of Vzz. These counts move charge from anions to cations, so they compare only between sites with like neighbours, and to about 0.03 electron. A positive imbalance makes Vzz more positive, but uneven p orbitals, which aren't counted, often outweigh it.", "The gradient at Pd1 and Pd2 is what is left of large parts that cancel. In our repeats of gradients over 0.3 × 10²¹ V/m² that passed our other checks, our DFT code's and VASP's sizes differed by over a quarter at 3 of 36 sites of Pd and 12 of 55 of Pt.", "At Pd1, Pd2 and In1, a coarser mesh of k-points may change the gradient by up to a quarter, or by 0.04 × 10²¹ V/m² where it is small."]}, "run_times": {"this_property": ["Our DFT code, r²SCAN single point with electric field gradients (8 atoms, 3,240 k-points): 19 s on 16 vCPUs (AMD EPYC).", "Our DFT code, r²SCAN single point with electric field gradients (8 atoms, 1,452 k-points): 30 s on 4 vCPUs (AMD EPYC).", "Our DFT code, r²SCAN single point (8 atoms, 676 k-points): 24 s on 4 vCPUs (AMD EPYC).", "Together these used 8.7 vCPU-minutes."]}}